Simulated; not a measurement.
{"formula": "KCdPdCl6", "space_group": "C2", "property": "effective masses", "method": {"name": "r²SCAN+rVV10 without spin–orbit coupling or phonons, as the bare bands' conductivity masses, averaged over each edge's carriers at 300 K", "program": "The DFT code and BoltzTraP2 26.3.1"}, "notes": ["A carrier's mass is the harmonic mean over directions.", "The distance to the next band is the least at one k-point, among the states within 0.1 eV of the edge.", "The masses are averaged over magnetic domains.", "The moments are held in their order, which a real crystal may have lost at 300 K. Another order, even of nearly the same energy, can halve or double a heavy mass.", "Values are capped at 50 mₑ. A heavier mass is only rough, and the interpolation's noise can make it far too light.", "The remaining notes are on the crystal's structure and ground state.", "Without a U, the gap in r²SCAN+rVV10 of a compound with moments on an open d shell can be several times too narrow.", "r²SCAN+rVV10 can choose the wrong magnetic order, or give one to a crystal that really has none."], "caution": "Some of these results are doubtful; see the notes after them.", "values": {"electron_mass_mₑ": 17, "electron_masses_by_direction_mₑ": {"at 18° from [101]": 13, "along b": 14, "at 18° from [10−1]": 39}, "electron_density_of_states_mass_mₑ": 10, "effective_density_of_conduction_states_at_300_K_per_cm3": 8.2e+20, "distance_to_the_next_conduction_band_of_its_spin_eV": 0.08, "hole_mass_mₑ": 43, "hole_masses_by_direction_mₑ": {"at 12° from c": 24, "along b": "over 50", "at 12° from the normal to the bc plane": "over 50"}, "hole_density_of_states_mass_mₑ": 14, "effective_density_of_valence_states_at_300_K_per_cm3": 1.3e+21, "distance_to_the_next_valence_band_of_its_spin_eV": 0.89}, "structure": {"cell": {"a": 6.729, "b": 10.952, "c": 6.718, "beta": 92.68}, "sites": [["K", "2a", 0, 0, 0], ["Cd", "2b", 0, 0.676, 0.5], ["Pd", "2b", 0, 0.3294, 0.5], ["Cl", "4c", 0.1384, 0.483, 0.7032], ["Cl", "4c", 0.1666, 0.1826, 0.6999], ["Cl", "4c", 0.2041, 0.8161, 0.7323]], "relaxed_in": "r²SCAN+rVV10", "starting_structure": "a calculated one from the Alexandria database"}, "ground_state": {"method": "r²SCAN+rVV10", "program": "dft", "energy_above_hull_meV_per_atom": 64, "magnetic_order": "antiferromagnetic", "kind_of_order_is_decided_in_this_method": false}, "notes_on_the_results": {"notes": ["Holes: 24.4 mₑ at 12° from c, 61 along b and 79 at 12° from the normal to the bc plane, with a harmonic mean of 42.8. Their density-of-states mass, with all bands and valleys, is 13.8 mₑ. At the edge's own wavevector, the next band of its spin lies 0.94 eV lower. Among the states within 0.1 eV of the edge, that vertical distance falls to about 0.89 eV.", "The gap of these bands, 0.87 eV, is well under HSE06's, 1.96, so their edges may be other states than the real ones, or have other shapes.", "The magnetic cell is twice as large as the crystal's primitive cell. That folds the bands, so the next band can be the same one, brought from another wavevector.", "The remaining notes are on the crystal's structure and ground state.", "The magnetic order is undecided, since the lowest states are too close to rank with confidence.", "The gap depends on the order: in r²SCAN+rVV10 and on the same k-points, another state, with a net moment of 1.0 μB per formula unit, has a gap that is 0.07 eV narrower."], "on_the_method": {"known_error": "We have no test on magnets or on bands as narrow as its electrons' and holes', whose masses depend strongly on the functional, and whose real carriers often hop as small polarons."}}, "run_times": {"this_property": ["r²SCAN+rVV10 single point with band energies, 5 runs (18 atoms, 90 k-points, spin-polarised): from 42 s (bands at 1 k-point) to 3.9 min (bands at 320 k-points) on 16 vCPUs (Intel Xeon), summing to 9.6 min.", "BoltzTraP2, band interpolation and Boltzmann transport (18 atoms, 8 bands, 205 irreducible k-points): 5 s on 4 vCPUs (Intel Xeon).", "Together these used 2.6 vCPU-hours."]}}